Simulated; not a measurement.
{"formula": "InBi", "space_group": "P4/nmm", "property": "Seebeck coefficient against doping and temperature", "of": {"carriers": "holes"}, "method": {"name": "Boltzmann equation at a constant relaxation time, on r²SCAN's bands with spin–orbit coupling and without rVV10", "program": "The DFT code and BoltzTraP2 26.3.1", "known_error": "In our tests on six undoped semimetals at 300 K, it had the wrong sign in four, and missed the measured coefficients by 9 to 177 μV/K. In later tests with the DFT code on ScAs and WSi₂, whose bands overlap by over 1 eV, it had the right signs, and missed their small coefficients by up to 7 μV/K. Our only test on a doped crystal whose bands overlap by over 0.1 eV in r²SCAN was Cu₃SbSe₄, which is really a semiconductor, and there it missed measured coefficients by up to 340 μV/K."}, "notes": ["Each mass is that of one parabolic band with as many holes and the same conductivity or Seebeck coefficient. Those are of the holes alone, and count the undoped crystal's own among them.", "The values without an axis are for grains of all orientations side by side.", "While one sign of carrier conducts, the coefficient depends on how the relaxation time changes with energy, and not on its length. The second set of values has scattering in proportion to the density of states, which in doped crystals missed measurements by more, nearly always falling short, and sometimes had the wrong sign. Among undoped semimetals it had the measured sign in CoSi, NbP, NbAs, TaAs and ScAs, but on r²SCAN's bands not in Fe₂VAl.", "Doping only moves the Fermi level in the static crystal's bands, which is crude at 10²¹ per cm³. Phonon drag and polarons are left out, and whether the crystal can be so doped or so heated isn't calculated.", "The remaining notes are on the crystal's structure and ground state.", "A real form can lie above another if it is made at high pressure or temperature. DFT can also misrank two forms, as r²SCAN puts rutile above anatase, and hcp Co above bcc."], "caution": "Some of these results are doubtful; see the notes after them.", "values": {"net_doping_per_cm3": [1e+18, 1e+19, 1e+20, 1e+21], "seebeck_coefficient_microvolt_per_K": {"300 K": [34, 34, 34, 23], "600 K": [40, 41, 47, 46], "900 K": [37, 38, 46, 63]}, "seebeck_coefficient_with_scattering_by_density_of_states_microvolt_per_K": {"300 K": [18, 19, 18, -2], "600 K": [19, 19, 19, -5], "900 K": [20, 20, 19, -3]}, "seebeck_coefficient_by_axis_microvolt_per_K": {"a": {"300 K": [34, 34, 34, 22], "600 K": [39, 40, 47, 45], "900 K": [35, 36, 44, 61]}, "c": {"300 K": [34, 34, 35, 26], "600 K": [45, 46, 51, 52], "900 K": [46, 47, 55, 71]}}, "conductivity_over_relaxation_time_1e18_per_ohm_m_s": {"300 K": [61, 62, 70, 140], "600 K": [68, 68, 74, 140], "900 K": [79, 79, 83, 130]}, "conductivity_over_relaxation_time_by_axis_1e18_per_ohm_m_s": {"a": {"300 K": [74, 75, 84, 170], "600 K": [82, 83, 89, 160], "900 K": [95, 95, 99, 160]}, "c": {"300 K": [36, 37, 41, 86], "600 K": [40, 40, 44, 84], "900 K": [47, 47, 49, 82]}}, "undoped_seebeck_coefficient_microvolt_per_K": {"300 K": 34, "600 K": 40, "900 K": 37}, "undoped_seebeck_coefficient_with_scattering_by_density_of_states_microvolt_per_K": {"300 K": 18, "600 K": 19, "900 K": 20}, "undoped_seebeck_coefficient_by_axis_microvolt_per_K": {"a": {"300 K": 34, "600 K": 39, "900 K": 35}, "c": {"300 K": 34, "600 K": 45, "900 K": 46}}, "undoped_conductivity_over_relaxation_time_1e18_per_ohm_m_s": {"300 K": 61, "600 K": 68, "900 K": 79}, "undoped_conductivity_over_relaxation_time_by_axis_1e18_per_ohm_m_s": {"a": {"300 K": 74, "600 K": 82, "900 K": 95}, "c": {"300 K": 36, "600 K": 40, "900 K": 46}}, "undoped_carriers_of_each_sign_per_cm3": {"300 K": 2.2e+20, "600 K": 2.6e+20, "900 K": 3.4e+20}, "fermi_level_below_the_valence_band_top_eV": {"300 K": [0.32, 0.32, 0.35, 0.53], "600 K": [0.32, 0.32, 0.34, 0.51], "900 K": [0.31, 0.31, 0.33, 0.49]}, "conductivity_mass_in_electron_masses": {"300 K": [0.17, 0.17, 0.17, 0.25], "600 K": [0.19, 0.19, 0.19, 0.26], "900 K": [0.22, 0.22, 0.22, 0.28]}, "seebeck_mass_in_electron_masses": {"300 K": [0.95, 0.95, 0.93, 1.0], "600 K": [0.91, 0.91, 0.92, 1.0], "900 K": [0.95, 0.95, 0.97, 1.1]}, "highest_power_factor_over_relaxation_time_1e10_W_per_m_K2_s": {"300 K": 8.6, "600 K": 29, "900 K": 53}, "doping_at_that_power_factor_per_cm3": {"300 K": 3e+20, "600 K": 9e+20, "900 K": 1e+21}, "seebeck_coefficient_at_that_power_factor_microvolt_per_K": {"300 K": 32, "600 K": 48, "900 K": 63}, "overlap_of_these_bands_eV": 1.01}, "structure": {"origin_choice": 2, "cell": {"a": 4.863, "c": 5.157}, "sites": [["In", "2a", 0.75, 0.25, 0], ["Bi", "2c", 0.25, 0.25, 0.3667]], "relaxed_in": "r²SCAN+rVV10", "starting_structure": "a measured one from the Crystallography Open Database"}, "ground_state": {"method": "r²SCAN+rVV10", "program": "dft", "energy_above_hull_meV_per_atom": 12, "magnetic_order": "none"}, "notes_on_the_results": {"notes": ["The undoped crystal's own electrons and holes change the coefficient by 10 μV/K or more up to 10²⁰ per cm³ at 300 K, up to 10²¹ at 600 K and up to 10²¹ at 900 K, and the second set's often at heavier doping and lower temperature too. Those values hang on the overlap, and on giving electrons and holes the same relaxation time. r²SCAN can close a real gap. HSE06 gives these bands no gap.", "The bands have an overlap of 1.01 eV, against an overlap of 1.97 eV without spin–orbit coupling. A narrow gap or an overlap can change much with the method, and these results with it.", "Within 0.3 eV of their top, the valence bands have maxima at Γ (one valley), at a point near k = (0.24, 0.24, 0) (4 valleys, 0.15 eV lower) and at a point near k = (0.25, 0, 0) (4 valleys, 0.27 eV lower). Here k is in the reciprocal axes of the conventional cell. Valleys with a barrier of under 15 meV between them count as one.", "BoltzTraP2 interpolated the bands from 756 k-points that symmetry leaves distinct, and misses further points in and around the overlap by about 5 meV.", "If the real crystal has a gap, even HSE06 may leave it too narrow or closed, since the structure was relaxed without one, which can move the bonds that set it.", "The undoped values hang on the overlap, and the coefficient above all on the assumption that electrons and holes have the same relaxation time.", "The highest power factor is sought among the dopings of 10¹⁷ to 10²¹ per cm³ that give the coefficient the carriers' own sign, and leave the Fermi level within 0.5 eV of the overlap. At 900 K it is still rising at one of those limits. At 300, 600 and 900 K its coefficient is under 100 μV/K in size, so the carriers' own conduction of heat would leave a poor thermoelectric.", "The remaining notes are on the crystal's structure and ground state.", "Its cell's c ends 8% longer than in the measured structure from which it began, which is beyond the usual error.", "The crystal lies 12 meV per atom above another structure of this formula, one from the Materials Project in space group F-43m."]}, "run_times": {"this_property": ["r²SCAN single point, 2 runs (4 atoms): 5 s (5×5×5 k-mesh) and 14 s (1,764 k-points) on 4 vCPUs (AMD EPYC).", "r²SCAN single point with band energies (4 atoms, 360 k-points, bands at 186 k-points): 17 s on 4 vCPUs (Intel Xeon).", "r²SCAN+SOC single point with band energies, 4 runs (4 atoms, 400 k-points): from 14 s (bands at 45 k-points) to 23 s (bands at 268 k-points) on 16 vCPUs, summing to 72 s.", "BoltzTraP2, band interpolation and Boltzmann transport (4 atoms, 8 bands, 756 irreducible k-points): 23 s on 4 vCPUs (Intel Xeon).", "BoltzTraP2, band interpolation and search for valleys (4 atoms, 8 bands, 756 irreducible k-points): 20 s on 4 vCPUs (Intel Xeon).", "Together these used 24 vCPU-minutes."]}}